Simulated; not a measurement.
{"material": "amorphous In₉₂Mg₈ oxide", "nominal_atomic_percent": {"In": 37.4, "Mg": 3.25, "O": 59.35}, "how_its_cells_were_made": "The learned potential PET-MAD-S 1.6 cooled 6 melts of about 102 atoms (starting temperature 3000 to 3400 K) at 67 to 620 K/ps, with its pressure corrected to DFT's, to 45% of their starting temperature, and then to 300 K in a few ps. VASP, in r²SCAN+rVV10 without spin, then relaxed each glass's atoms and volume at 0 K. Springs kept the hot anions from pairing. So fast a quench leaves more disorder than a real glass has, and the composition may really crystallise or unmix.", "cell": "Number 1 of 6. One cell's values scatter about the glass's.", "atoms_in_the_cell": {"In": 38, "Mg": 3, "O": 60}, "structure": {"method": "A learned potential's quench, last relaxed in r²SCAN+rVV10 by our DFT code.", "cubic_cell_side_angstrom": 11.001, "positions_angstrom": {"In": [[8.95, 3.5, 1.71], [4.72, 7.08, 4.39], [0.57, 10.52, 4.89], [6.33, 3.79, 4.13], [3.37, 1.82, 7.14], [0.34, 2.69, 5.27], [8.82, 1.08, 4.08], [10.08, 2.27, 10.06], [3.72, 10.14, 10.09], [3.27, 4.64, 5.44], [4.24, 4.45, 8.71], [1.24, 10.68, 7.9], [6.19, 9.57, 7.43], [0.64, 4.86, 7.98], [1.11, 4.17, 2.38], [0.83, 0.92, 1.94], [3.56, 7.65, 7.35], [3.59, 1.9, 3.54], [9.46, 5.35, 4.45], [7.54, 6.64, 2.14], [8.14, 9.36, 10.78], [1.89, 7.13, 9.94], [1.86, 7.32, 2.71], [6.79, 5.76, 7.15], [4.45, 4.68, 1.51], [5.16, 9.22, 2.08], [8.54, 8.65, 5.43], [0.44, 9.81, 10.75], [3.14, 1.91, 10.88], [0.89, 7.6, 5.83], [3.77, 10.05, 4.9], [6.28, 1.58, 6.35], [9.1, 7.36, 8.38], [6.58, 1.62, 9.53], [6.28, 1.07, 1.84], [10.35, 6.66, 0.55], [5.46, 7.18, 10.19], [9.1, 0.4, 7.55]], "Mg": [[9.91, 8.9, 2.75], [9.02, 3.58, 7.08], [7.78, 4.82, 10.01]], "O": [[10.49, 10.39, 1.45], [1.63, 6.75, 7.63], [4.28, 8.57, 0.33], [10.26, 3.66, 3.47], [9.28, 10.07, 4.16], [7.41, 7.67, 9.79], [10.87, 2.72, 0.91], [10.57, 10.12, 6.74], [1.91, 9.19, 9.3], [4.46, 2.75, 5.38], [8.03, 2.84, 10.52], [4.72, 0.17, 6.55], [6.92, 1.83, 4.45], [2.04, 3.44, 4.24], [5.92, 5.98, 0.88], [3.8, 3.8, 10.64], [2.47, 6.52, 4.85], [4.89, 8.53, 5.88], [7.49, 10.66, 9.11], [4.75, 8.87, 8.68], [2.61, 5.55, 1.77], [10.94, 1.17, 3.78], [7.57, 10.55, 6.27], [7.64, 4.5, 5.74], [8.83, 7.22, 3.91], [9.96, 7.39, 6.46], [0.57, 8.59, 3.94], [10.58, 3.13, 8.33], [6.83, 10.15, 1.18], [2.21, 9.29, 6.34], [4.7, 5.85, 6.61], [5.06, 0.92, 10.88], [2.6, 3.91, 7.43], [5.14, 2.53, 8.15], [7.76, 2.09, 7.8], [10.57, 0.36, 9.3], [8.67, 5.31, 8.27], [8.25, 1.61, 2.12], [3.54, 8.49, 3.29], [1.51, 1.2, 6.39], [8.8, 5.29, 0.59], [8.89, 8.03, 1.31], [0.37, 5.74, 9.91], [2.36, 0.21, 3.89], [5.21, 2.86, 2.36], [9.52, 1.88, 5.95], [9.98, 8.51, 9.86], [2.14, 0.08, 0.43], [6.1, 5.27, 9.07], [4.74, 5.11, 3.79], [7.37, 7.8, 7.0], [2.38, 2.44, 1.83], [0.07, 6.04, 2.51], [1.12, 7.94, 0.73], [10.71, 4.6, 6.06], [6.26, 7.88, 3.24], [2.83, 0.82, 8.95], [3.69, 6.46, 9.29], [4.92, 0.08, 3.16], [7.77, 4.73, 3.01]]}}, "density": {"method": "The volume that VASP's r²SCAN+rVV10 gave after the learned potential's quench.", "known_error": "It was 4% from the measured density (root mean square) in 45 oxide glasses and dense films.", "g_per_cm3": 6.73}, "thermal_conductivity": {"method": "Calculated by the harmonic theory of Allen and Feldman, in r²SCAN+rVV10 without spin, by our plane-wave PAW DFT code. That relaxed the cell's atoms again at its volume, to 0.003 eV/Å, and found its force constants by perturbation theory, at 500 eV and Γ. They were interpolated to 4×4×4 wavevectors, with the long-ranged forces of the Born charges. A mode's diffusivity sums its couplings to the others by the heat flux, and we gave that sum's delta function a Gaussian's standard deviation of 1 meV, which is four spacings of the lower half of the modes. The modes have Bose–Einstein statistics, and the structure is frozen at every temperature. Anharmonicity, the long free paths of sound waves, any electrons' heat and a film's interfaces are left out.", "known_error": "It usually reads low, and it failed its check on films. For about 55 bulk oxide glasses at room temperature, it gave a median 0.8 of the measured value, and 0.65 to 1.1 for eight in ten. About a quarter of those were measured as diffusivities, which we multiplied by our own heat capacities. For 19 oxide and nitride films the median was 0.8 too, but that range was 0.5 to 1.6, and it predicted the changes between one laboratory's films no better than assuming none. In–Zn and In–Ga–Zn oxides read 0.45 to 0.75, and no oxide of Hf or Zr could be checked. Other temperatures are nearly unchecked, and the cold values can be much lower still, as Si₃N₄'s was at 100 K.", "at_300_k_w_per_m_k": 0.804, "along_x_y_and_z_at_300_k_w_per_m_k": [0.805, 0.812, 0.796], "by_temperature_w_per_m_k": {"100 K": 0.446, "150 K": 0.589, "200 K": 0.689, "250 K": 0.758, "300 K": 0.804, "400 K": 0.86, "500 K": 0.89, "600 K": 0.907}}, "dielectric_response": {"method": "Perturbation theory in r²SCAN+rVV10 by our DFT code, on a shifted 2×2×2 mesh, with the ions' part from the harmonic modes at Γ. One soft mode can dominate that part in a cell.", "known_error": "These weren't themselves checked against measurements. In 356 oxide cells both constants were a median 2% above those of a method in VASP, whose static constant erred by about 25% against measured oxides. That one was 1.6 to 1.8 times too high for five of nine films with much La or Zr, and only 0.4 to 0.6 of the four highest measured constants, those of Nb₂O₅, SrTa₂O₆, LaLuO₃ and a bismuth borate.", "electronic_dielectric_constant": 4.51, "static_dielectric_constant": 16.9, "mean_born_charges_e": {"In": 3.25, "Mg": 2.12, "O": -2.16}}, "notes_on_the_results": {"remarks": ["2 of the 6 melts showed Bragg peaks at first, and ended amorphous only when cooled again, faster."]}, "run_times": ["r²SCAN+rVV10 relaxation, perturbation theory with a field and Allen–Feldman sums in our DFT code (101 atoms): 875 s on 16 vCPUs (AMD EPYC)."]}